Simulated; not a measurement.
{"kind": "the pinning of a ferroelectric domain wall by a point defect", "material": "PbTiO₃", "phase": "the tetragonal perovskite (P4mm), whose non-polar parent is cubic", "condition": "a bulk crystal with a and b held at SrTiO₃'s measured lattice constant (doi:10.1007/s002690000103) and c relaxed, as in an epitaxial film", "wall": "180° wall on (100)", "defect": "a proton bound to O, with a charge of +1", "site": "at (0.5, 0.5, 0) of the non-polar parent's cell", "method": "Plane-wave PAW DFT at 0 K, with no applied field and no zero-point energy, in our DFT code, whose builds are named with the runs below. The main method is r²SCAN+rVV10, on whose forces the structures were relaxed. The periodic cell has 180 sites and two walls, and is 35 Å long. Its vectors are held at the clean cell's, midway through a step. The defect repeats every 7.8 Å along the wall, one to 65 Å², and every energy is for that area. A uniform background balances its charge, with no correction. Its images make a charged sheet, whose field can attract a wall that is more polarisable than a domain. One wall was put at 4 places, 3.9 Å apart. At each, the defect began on its own site, wherever the switching had carried that, and its diffusion wasn't searched. Deep in a domain the defect lies 9.8 Å or more from either wall. Each time DFT relaxed it, the learned potential PET-MAD then relaxed 11 shaken copies, and DFT tried the lowest other forms that it found, and those from the wall's other places, if any. A wall's stated distance leaves out any slide or lean of under a fifth of a step. At its lowest place, the host's moves and any empty site count from a clean cell whose wall lies only about there, which can shift them by 0.1 Å or more. A climbing elastic band joins each place to the next. It began on the clean wall's path, and on another too where PET-MAD found a lower one from other orders of the moving rows. The wall was held flat, so that all the rows of atoms in one plane reverse together, and PET-MAD proposed the band's steps. A wall that moves row by row meets lower barriers. The values in r²SCAN, PBEsol, LDA and HSE06 are single points on the main method's structures, which tend to agree better than separate relaxations would. In one test such points' barriers in the LDA and HSE06 changed by 15 mJ/m² with the cell's length, or about a fifth of a typical 180° wall's. Our DFT code's energies are on a shifted 3×3×1 k-mesh, where the relaxations and the images of the bands had 2×2×1, at a cutoff of 540 eV (510 in HSE06). Its search for lower electronic states was on for each of those points, which were closed shells, without spin.", "numerical_checks": "For 55 cases in AlN, GaN and ZnO, a cell of 1.5 or 2 times the area, with longer columns, changed 54 bindings by 0.012 eV on average (7% of their mean size, and 0.15 eV at most, though some under 0.04 eV rose by half or more), and one by 0.22 eV, or 46% (GaN's N vacancy with a charge of +3, which took another form in the wider cell). But the barrier through the defect, less the clean wall's, fell in 46 of the 47 that have one, on average by about 100% of its mean size, and in nine enough to change its sign. For three defects in PbTiO₃, at 2.25 times the area, those two changes were 27% and 87%. For six at HfO₂'s Pbca wall, at twice the area, they were 7% and 104%, and for a charged vacancy the second changed sign. At another of HfO₂'s (010) walls three bindings fell by 8 to 38%, most for a charged vacancy that had held the wall partway through a step. So barriers, and such bindings, hold only for the cell that is named. Other walls of fluorites, and the niobates, hadn't been compared so. In 16 cases VASP's bindings on the same structures differed by 4% on average. Three times as many shaken copies changed none of 15 defects in AlN, HfO₂ and PbTiO₃ by over 1 meV, but shakes can miss a lower form altogether. Only fluorites can have had such starts, and the method says if they did. ", "series": ["The 180° wall on (100), in PbTiO₃, a bulk crystal with a and b held at SrTiO₃'s measured lattice constant (doi:10.1007/s002690000103) and c relaxed, as in an epitaxial film, with a defect at (0.5, 0.5, 0) of the non-polar parent's cell, in a supercell of 180 sites, changing the defect"], "lab_check": "No measured barrier or binding energy was found, nor any directly measured wall energy, so those are unchecked. The check on walls' widths was missed. In the main method PbTiO₃'s 90° wall has a width 2ξ of 3.5 Å, against 10 to 15 Å imaged at room temperature (65 to 77% less), and its energy of 70 mJ/m² is 40% above an estimate from those images (both as quoted in arXiv:cond-mat/0109257). Its 180° wall on SrTiO₃'s lattice goes from −90% to +90% in 1.4 cells, against 2 to 3 (arXiv:2209.01912). BaTiO₃'s 90° wall couldn't be compared, since its unstrained tetragonal phase is unstable at 0 K. PbTiO₃'s c/a is 1.086 in the main method and 1.167 in plain r²SCAN, against 1.064 at room temperature (2 and 10% more; doi:10.1107/S2052520616005114). Fe paired with an oxygen vacancy pins walls more than Nb does, as the hardening of PZT suggests (PMC5458888).", "doubts": ["Some of these results are doubtful; see the notes after them."], "frame": "The wall lies in the xy plane, with the domain A above it and B below, and a step moves it upwards, so that B grows. From the non-polar parent, A's cations are shifted against its anions towards +x, and B's towards −x, and at a 90° wall both towards +z as well. A row is a line of atoms along x.", "meanings": "The binding energy is how far the lowest of the wall's places lies below the defect deep in the domain that it prefers. It's about zero or negative for a defect that repels the wall. The highest climb is the largest rise from any place to a later one as the wall passes, where steps beyond those calculated are taken to have the clean barrier.", "binding_energy_eV": {"r²SCAN+rVV10": 0.163, "r²SCAN": 0.167, "PBEsol": 0.142, "LDA": 0.165, "HSE06": 0.185}, "energy_deep_in_B_less_that_deep_in_A_eV": {"r²SCAN+rVV10": 0.001, "r²SCAN": 0.001, "PBEsol": 0.001, "LDA": 0.002, "HSE06": 0.002}, "clean_wall's_barrier_eV": {"r²SCAN+rVV10": 0.335, "r²SCAN": 0.349, "PBEsol": 0.336, "LDA": 0.379, "HSE06": 0.417}, "barrier_of_the_step_through_the_defect_upwards_and_downwards_eV": {"r²SCAN+rVV10": [0.171, 0.171], "r²SCAN": [0.178, 0.179], "PBEsol": [0.174, 0.174], "LDA": [0.197, 0.199], "HSE06": [0.221, 0.223]}, "highest_climb_to_pass_the_defect_upwards_and_downwards_eV": {"r²SCAN+rVV10": [0.499, 0.498], "r²SCAN": [0.516, 0.515], "PBEsol": [0.479, 0.478], "LDA": [0.546, 0.544], "HSE06": [0.604, 0.603]}, "agreement": "The methods agree on the sign of the defect's binding energy to the wall, and span 23% of the largest value. The methods agree on the sign of the barrier of the step through the defect, as the mean of its two directions, less the clean wall's, and span 17% of the largest value. The methods agree on the sign of the highest climb to pass the defect, in the harder direction, less the clean wall's barrier, and span 24% of the largest value.", "as_the_wall_passes": {"states": ["defect deep in A", "wall 5.9 Å below the proton's anion", "top of band 1", "wall 1.1 Å below the proton's anion", "top of band 2", "wall 1.1 Å above the proton's anion", "top of band 3", "wall 5.9 Å above the proton's anion", "defect deep in B"], "energies_eV": {"r²SCAN+rVV10": [0.0, -0.018, 0.017, -0.163, 0.008, -0.163, 0.238, -0.02, 0.001], "r²SCAN": [0.0, -0.018, 0.016, -0.166, 0.013, -0.167, 0.248, -0.02, 0.001], "PBEsol": [0.0, -0.016, 0.024, -0.142, 0.032, -0.142, 0.245, -0.018, 0.001], "LDA": [0.0, -0.019, 0.016, -0.164, 0.033, -0.165, 0.274, -0.022, 0.002], "HSE06": [0.0, -0.023, 0.016, -0.183, 0.038, -0.185, 0.301, -0.023, 0.002]}}, "in_r²SCAN+rVV10": {"clean_wall_energy_mJ_per_m2": 177, "single_domain": {"lattice_Å": {"a": 3.905, "c": 4.133}, "tensile_stress_GPa": {"a": 1.4, "c": 0.0}, "change_of_polarisation_as_the_wall_passes_by_Berry_phases_µC_per_cm2": 180.6}, "deep_in_A": {"a proton bound to O": {"distances_to_the_nearest_counter_ions_Å": [0.97, 2.19], "Bader_charge": 0.54}, "furthest_move_of_a_host_atom": "Ti, by 0.30 Å"}, "deep_in_B": {"a proton bound to O": {"distances_to_the_nearest_counter_ions_Å": [0.97, 2.19], "Bader_charge": 0.54}, "furthest_move_of_a_host_atom": "Ti, by 0.31 Å"}, "at_the_lowest_of_the_wall's_places": {"a proton bound to O": {"distances_to_the_nearest_counter_ions_Å": [0.97, 2.16], "Bader_charge": 0.54}, "furthest_move_of_a_host_atom": "Pb, by 0.28 Å"}}, "from_the_last_filled_level_to_the_first_empty_one_on_the_k-mesh_deep_in_A_deep_in_B_and_at_the_lowest_place_eV": {"r²SCAN+rVV10": [2.45, 2.45, 2.4], "HSE06": [3.33, 3.33, 3.27], "with_the_walls_and_no_defect": {"r²SCAN+rVV10": 2.45, "HSE06": 3.34}}, "structure_in_r²SCAN+rVV10": {"about": "The atoms within 3.9 Å of the defect at the lowest of the wall's places, in Å from it.", "atoms": ["H 0.000 0.000 0.000", "O -0.129 -0.945 0.166", "O 1.917 0.969 0.177", "Ti 2.171 -0.911 0.197", "Pb -0.311 1.244 -2.040", "O -2.201 0.987 0.188", "Ti -2.280 -0.875 0.152", "Pb 0.241 1.116 2.281", "O -2.088 -0.961 -1.784", "O 2.104 -0.980 -1.778", "O -0.163 2.955 0.183", "O 1.897 -0.953 2.131", "O -2.297 -0.957 2.127", "Pb -0.310 -2.727 -1.815", "O 1.927 -2.888 0.192", "Pb 0.254 -2.845 2.153", "Ti -1.959 3.020 0.170", "O -2.163 -2.889 0.173", "Ti 2.113 3.001 0.182", "O 0.030 -0.925 -3.687"]}, "notes_on_the_results": {"doubts": ["Band 1 didn't fully converge, and the largest force at its top is 0.03 eV/Å.", "Band 1 may rise 0.01 eV (8% of its height) higher between two of its images."]}, "run_times": ["r²SCAN+rVV10 relaxation of the unit cell in our DFT code, with starts or steps proposed by the learned potential PET-MAD, and its Berry phases, 2 runs (5 atoms): 31 to 37 s each on 8 vCPUs (AMD EPYC).", "r²SCAN+rVV10 relaxations and elastic bands of a clean wall in our DFT code, with starts or steps proposed by the learned potential PET-MAD (45 atoms): 1,074 s on 8 vCPUs (AMD EPYC).", "r²SCAN+rVV10 single points in our DFT code, with a search for lower electronic states (45 atoms): 263 s on 8 vCPUs (AMD EPYC).", "r²SCAN+rVV10 relaxations and elastic bands of the clean wall in the defect's cell, in our DFT code, with starts or steps proposed by the learned potential PET-MAD (180 atoms): 1,959 s on 16 vCPUs (AMD EPYC).", "r²SCAN+rVV10 relaxations of the defect with the wall at one place, in our DFT code, with starts or steps proposed by the learned potential PET-MAD, 6 runs (181 atoms): 1,194 to 1,862 s each on 8 vCPUs (AMD EPYC).", "r²SCAN+rVV10 relaxations in our DFT code, where the defect's forms at the wall's places differed, from each other's (181 atoms): 4,579 s on 8 vCPUs (AMD EPYC).", "r²SCAN+rVV10 elastic bands of one step of the wall, in our DFT code, with starts or steps proposed by the learned potential PET-MAD, 3 runs (181 atoms): 959 to 5,893 s each on 16 vCPUs (AMD EPYC).", "r²SCAN+rVV10 single points in our DFT code, with a search for lower electronic states, 2 runs (180 to 181 atoms): 2,057 to 3,147 s each on 16 vCPUs (AMD EPYC, Intel Xeon 6975P-C).", "r²SCAN single points in our DFT code, with a search for lower electronic states, 2 runs (180 to 181 atoms): 1,977 to 3,001 s each on 16 vCPUs (AMD EPYC, Intel Xeon 6975P-C).", "PBEsol single points in our DFT code, with a search for lower electronic states, 2 runs (180 to 181 atoms): 1,201 to 1,271 s each on 16 vCPUs (Intel Xeon, Intel Xeon 6975P-C).", "LDA single points in our DFT code, with a search for lower electronic states, 2 runs (180 to 181 atoms): 327 to 1,228 s each on 16 vCPUs (AMD EPYC, AMD EPYC 9755).", "HSE06 single points in our DFT code, with a search for lower electronic states, 2 runs (180 to 181 atoms): 246 to 430 s each on one H100."]}